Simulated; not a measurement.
{"material": "A free film of rutile (P4₂/mnm) TiO2 with (110) faces, 4 layers of cations thick, in a 2×1 cell, at its crystal's own lattice, with 2 × (HCl taken up) on each face of the cell", "series": ["A free film of rutile (P4₂/mnm) TiO2 with (110) faces, 4 layers of cations thick, in a 2×1 cell, at its crystal's own lattice, with both faces ended alike. What changes is the ending.", "A free film of a compound in the phase rutile (P4₂/mnm) with (110) faces, 4 layers of cations thick, in a 2×1 cell, at its crystal's own lattice, with 2 × (HCl taken up) on each face of the cell. What changes is the compound."], "method": "Plane-wave PAW DFT in VASP 6.6.1, with static nuclei and a 600 eV cutoff, on a neutral periodic film of Ti16O32Cl4H4 with 14 Å of vacuum and a dipole correction. It was cut from the crystal's r²SCAN+rVV10 structure (indexed on a cell of 4.584, 4.584 and 2.951 Å at 90.0°, 90.0° and 90.0°), with a face of 5.901 × 6.483 Å at 90.0°. Energies are on a 2×1 k-mesh that is shifted off Γ. Levels are on a 2×2 one with Γ, which can miss a band's edge, and so are HSE06's energies, as differences from r²SCAN+rVV10's. One-shot HSE06 is HSE06's energy and levels on r²SCAN+rVV10's orbitals, without self-consistency. There is no vibrational energy, substrate or electrode. The learned potential PET-MAD, with an electrostatic term of ours, relaxed 483 arrangements of a face on 1 cut of the crystal, with the inside held, and then 45 whole films. It also relaxed 5 starts made from the forms that like films take at another thickness or strain, in a smaller cell or in a like compound. With steps from PET-MAD, r²SCAN+rVV10 relaxed 3 structures, and this is the lowest that keeps the phase. The others ended +0.06 and +0.13 eV from it. No larger cell was searched, and no other phase unless this film or a like one fell into it. Its cations were cut only as they can be in the face's smallest cell. Every atom was free, with no symmetry. The other functionals' values are single points on that structure and on its crystal's. By our own marks, a film keeps its phase if at most a twentieth of its middle layers' bonds break, as few are new, and as vectors they lie within 0.35 Å of the crystal's on average. A bond that moves by over 1.2 Å counts as broken.", "known_errors": ["We have no measured energy for this sort of ending.", "The crystals' ionisation energies in HSE06, one-shot or self-consistent, against 9 from photoemission on oxides and GaN: 7% off on average (our mark is 10%), and 3 are too large in size; the changes between them are 71% off (mark 50%), and 24 of 27 go the right way. This missed our marks.", "A search with twice the effort, from another seed, found a lower form, by over 0.02 J/m², in 3 of 34 films with an ending or moved ions that keep their phase. The largest gain was 0.09 J/m², or 8% of their mean surface energy.", "The records give the forms so found, but a film with no such start may have missed as much.", "With hydrogen on the faces, the levels depend on which of several nearly tied arrangements is lowest. In 33 of our first 94 watered films with several forms, those within 0.1 eV of each other differed by over 0.5 eV in the vacuum's step, and by up to 1.9 eV, or 30% of an ionisation energy.", "In PBEsol, Quantum ESPRESSO's energies for each area differ from VASP's by 1.1% on average, in 82 of our bare films.", "On average over the 83 of our bare TiO2 films that had both, one-shot HSE06 differs from self-consistent HSE06 by 1.2% in the energy for each area, -0.04 eV (-0.4%) in the ionisation energy and +0.40 eV (+10.1%) in the gap.", "All these functionals put the anatase, brookite and α-PbO₂-type crystals under rutile, but calorimetry has the first two 27 and 7 meV per cation over it (Ranade et al., 2002), so comparisons of TiO2's phases are biased against rutile."], "thickness_at_the_crystal's_density_nm": 1.3, "r²SCAN+rVV10_phase": "Of the 60 bonds that its middle has as cut, it has broken 0, and it has made 0 new. As vectors they lie 0.08 Å from the crystal's. The coordination there is 5.9. So it keeps its phase.", "energies": {"about": "The film's energy over that of its crystal and the gases, for the area of its two faces, so it's their mean. The cell takes up 4 HCl, as free molecules at 0 K.", "surface_energy_J_per_m2": {"r²SCAN+rVV10": -0.086, "r²SCAN": -0.134, "PBEsol": -0.205, "LDA": -0.308, "one-shot HSE06": -0.125}, "the_compound's_usual_phase": "rutile (P4₂/mnm)", "the_film's_energy_over_that_phase's_crystal_and_the_gases_meV_per_cation": {"r²SCAN+rVV10": -25.8, "r²SCAN": -39.9, "PBEsol": -61.3, "LDA": -92.0, "one-shot HSE06": -37.4}, "coverage": "5.23 × (HCl taken up) per nm²", "energy_of_the_change_from_the_bare_film_eV": {"for": "each (HCl taken up)", "r²SCAN+rVV10": -1.099, "r²SCAN": -0.873, "PBEsol": -0.87, "LDA": -1.288, "one-shot HSE06": -0.702, "methods_agree_on_the_sign": "yes"}}, "r²SCAN+rVV10_stress": {"about": "The film's stress beyond its crystal's, as the mean of its two faces. It's positive where a face would shrink, and x is along the cell's first axis.", "surface_stress_N_per_m": {"xx": -2.13, "yy": 0.22, "xy": -0.01}}, "levels_eV": {"the_top's_vacuum_over_the_bottom's": {"r²SCAN+rVV10": 0.02, "r²SCAN": 0.02, "PBEsol": 0.02, "LDA": 0.02}, "about_the_edges": "Against the vacuum beside each face. The film's own edges are its last filled and first empty levels, wherever in the film they lie. The crystal's edges are those of the bulk, placed by the mean potential at the middle layers' cations, so they leave out surface states and confinement.", "the_film's_own_edges": {"r²SCAN+rVV10": {"top": {"ionisation_energy": 7.59, "electron_affinity": 5.22}, "bottom": {"ionisation_energy": 7.57, "electron_affinity": 5.2}, "gap": 2.37}, "one-shot HSE06": {"top": {"ionisation_energy": 8.28, "electron_affinity": 4.3}, "bottom": {"ionisation_energy": 8.26, "electron_affinity": 4.29}, "gap": 3.97}}, "the_crystal's_edges": {"r²SCAN+rVV10": {"top": {"ionisation_energy": 7.48, "electron_affinity": 5.29}, "bottom": {"ionisation_energy": 7.47, "electron_affinity": 5.27}, "gap": 2.2}, "one-shot HSE06": {"top": {"ionisation_energy": 8.16, "electron_affinity": 4.35}, "bottom": {"ionisation_energy": 8.14, "electron_affinity": 4.34}, "gap": 3.81}}, "change_in_the_crystal's_ionisation_energy_from_the_bare_film_as_the_faces'_mean": {"r²SCAN+rVV10": 0.0, "one-shot HSE06": 0.0, "methods_agree_on_the_sign": "too close to tell"}}, "r²SCAN+rVV10_structure": {"about": "Coordinations are Hoppe's effective ones, with their weighted bond lengths. An anion's charge is Bader's, with its hydrogens'. A face's anions are those down to 1.2 Å under its outer layer of cations.", "space_group_within_0.05_A": "Pm", "its_cut_leaves_two_like_faces": true, "the_crystal": {"coordination": 6.0, "bond_A": 1.954, "bader_charge_e": 2.37, "anions": ["8 O on 3 cations at 1.95 Å, -1.19 e"]}, "layers_of_cations_from_the_top": {"coordination": [5.8, 5.9, 5.9, 5.8], "bond_A": [1.986, 1.951, 1.951, 1.986], "bader_charge_e": [2.32, 2.36, 2.36, 2.32]}, "spacings_between_them_A": [3.236, 3.273, 3.236], "their_changes_from_the_crystal's_percent": [-0.2, 1.0, -0.2], "each_face's_anions_and_any_foreign_ones_inside": {"top": ["1 Cl on 1 cation at 2.39 Å, -0.63 e", "1 Cl on 2 cations at 2.43 Å, -0.60 e", "1 O on 2 cations at 1.80 Å, -0.98 e", "4 O on 3 cations at 1.96 Å, -1.18 e", "1 OH2 on 1 cation at 2.09 Å, +0.03 e"], "bottom": ["1 Cl on 1 cation at 2.39 Å, -0.63 e", "1 Cl on 2 cations at 2.43 Å, -0.60 e", "1 O on 2 cations at 1.80 Å, -0.98 e", "4 O on 3 cations at 1.96 Å, -1.18 e", "1 OH2 on 1 cation at 2.08 Å, +0.03 e"]}, "cell_A": [[5.901, 0.0, 0.0], [0.0, 6.483, 0.0], [0.0, 0.0, 28.7]], "fractional_positions": {"H": "0.1382 0.5153 0.7567; 0.8620 0.5153 0.7566; 0.6386 0.0015 0.2434; 0.3617 0.0016 0.2433", "Cl": "0.5002 0.5057 0.7543; 0.0002 0.9966 0.7356; 0.5001 0.4977 0.2647; 0.0001 0.9996 0.2459", "O": "0.0001 0.4937 0.7387; 0.5002 0.9984 0.7120; 0.2507 0.3041 0.6702; 0.7497 0.3040 0.6702; 0.2494 0.6933 0.6699; 0.7508 0.6933 0.6699; 0.0002 0.9995 0.6275; 0.5002 0.9986 0.6254; 0.5001 0.4989 0.6011; 0.0002 0.4981 0.6007; 0.7509 0.8032 0.5571; 0.2496 0.8033 0.5571; 0.7503 0.1941 0.5571; 0.2499 0.1941 0.5571; 0.5002 0.4989 0.5127; 0.0001 0.4986 0.5124; 0.5001 0.9983 0.4880; 0.0001 0.9987 0.4876; 0.7496 0.3031 0.4433; 0.2507 0.3031 0.4433; 0.2503 0.6939 0.4432; 0.7498 0.6939 0.4432; 0.5001 0.9983 0.3997; 0.0001 0.9985 0.3992; 0.0001 0.4979 0.3749; 0.5001 0.4985 0.3728; 0.2504 0.1927 0.3303; 0.7499 0.1927 0.3303; 0.7503 0.8035 0.3303; 0.2500 0.8035 0.3303; 0.0000 0.4980 0.2883; 0.5001 0.9967 0.2618", "Ti": "0.7330 0.9990 0.6714; 0.2674 0.9991 0.6713; 0.5002 0.5002 0.6711; 0.0002 0.4975 0.6659; 0.0000 0.9990 0.5625; 0.2563 0.4990 0.5558; 0.7439 0.4990 0.5558; 0.5000 0.9988 0.5546; 0.0001 0.4986 0.4457; 0.7562 0.9988 0.4446; 0.2439 0.9989 0.4445; 0.5001 0.4989 0.4378; 0.4997 0.9986 0.3344; 0.9997 0.9971 0.3293; 0.7673 0.4977 0.3290; 0.2328 0.4978 0.3290"}}, "run_times": ["a crystal's r²SCAN+rVV10 relaxation in VASP, with steps from PET-MAD (6 atoms): 218 s on 8 vCPUs (AMD EPYC).", "a search of the faces with the learned potential PET-MAD, 5 runs (24 to 56 atoms): 127 to 359 s each on 16 vCPUs (AMD EPYC, Intel Xeon).", "a film's r²SCAN+rVV10 relaxation in VASP, with steps from PET-MAD (24 atoms): 396 s on 8 vCPUs (Intel Xeon).", "a film's r²SCAN+rVV10 relaxation in VASP, with steps from PET-MAD, 3 runs (56 atoms): 1,223 to 1,941 s each on 16 vCPUs (AMD EPYC).", "relaxations with the learned potential PET-MAD, 2 runs (56 atoms): 45 to 49 s each on 8 vCPUs (AMD EPYC).", "a film's single points in VASP, in r²SCAN+rVV10, r²SCAN, PBEsol and the LDA, with Bader's charges by critic2 (56 atoms): 1,175 s on 16 vCPUs (AMD EPYC).", "a film's one-shot HSE06 single point in VASP, after one in r²SCAN+rVV10, 2 runs (24 to 56 atoms): 349 to 1,212 s each on 16 vCPUs (AMD EPYC, Intel Xeon).", "a crystal's single points in VASP, in r²SCAN+rVV10, r²SCAN, PBEsol and the LDA, with Bader's charges by critic2, 3 runs (6 to 12 atoms): 115 to 170 s each on 8 vCPUs (AMD EPYC).", "a crystal's one-shot HSE06 single point in VASP, after one in r²SCAN+rVV10, 3 runs (6 to 12 atoms): 105 to 351 s each on 8 vCPUs (AMD EPYC).", "a film's single points in VASP, in r²SCAN+rVV10, r²SCAN, PBEsol and the LDA, with Bader's charges by critic2 (24 atoms): 628 s on 8 vCPUs (AMD EPYC).", "a film's HSE06 single point in VASP, after one in r²SCAN+rVV10 (24 atoms): 3,894 s on 16 vCPUs (AMD EPYC).", "a crystal's HSE06 single point in VASP, after one in r²SCAN+rVV10 (6 atoms): 1,236 s on 16 vCPUs (AMD EPYC).", "a molecule's r²SCAN+rVV10 relaxation in VASP, and its single points in the other functionals (2 atoms): 239 s on 16 vCPUs (AMD EPYC)."]}